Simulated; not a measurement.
{"title": "Further dissociation, on bare Ir(111): first ZnEt₂ dissociates at its bond to Et; and in this step the fragment gives Et to the face", "sort": "further dissociation", "process": "Steps of this sort occur in chemical vapour and atomic layer deposition. These molecules and this surface are one of many combinations that were calculated for comparison, and need not be a working process.", "equation": "ZnEt* → Zn* + Et*", "notation": "A star marks what is bound to the surface. Et is ethyl.", "surface": "bare Ir(111), carrying the product of ZnEt₂ → ZnEt* + Et*. Its Zn atom is bonded to three Ir of the face's own", "molecules": ["ZnEt₂, diethylzinc (DEZ)"], "series": [{"series": "on several surfaces: first ZnEt₂ dissociates at its bond to Et; and in this step the fragment gives Et to the face", "what_changes": "the surface", "here": "bare Ir(111)"}, {"series": "on bare Ir(111): ZnEt₂ loses one Et after another, the first as it arrives from the gas", "what_changes": "the number of ligands already lost", "here": 1}], "method": {"slab": "The slab was cut from the bulk crystal, with 4 atomic layers. The lowest 2 are held at the bulk's places. The cell has r²SCAN+rVV10's own lattice constants. For this record DFT relaxed all but the 32 held atoms of the slab's 79 (Ir₆₄ZnC₄H₁₀), in a periodic cell of 10.84 by 10.84 Å at 120° (1.02 nm²) that is 25 Å high.", "dft": "Plane-wave PAW DFT in our DFT code, with a cutoff of 570 eV (around which the plane waves fade out), a 3×3 mesh of k-points shifted from Γ by 0.5 and 0.5 of a step, Gaussian smearing of 0.2 eV and a dipole correction. Structures were converged on r²SCAN+rVV10's own forces, to 0.03 eV/Å unless a doubt says otherwise, by our optimiser, in which a learned potential only chooses the next point. Each energy is then a single point with a search for lower electronic states, magnetic ones included. The values in rev-vdW-DF2 and RPBE are such single points on r²SCAN+rVV10's structures, and not those methods' own minima or saddles. RPBE has no dispersion term, so can put a state that dispersion binds, as it does a large adsorbed molecule, far too high.", "search": "Paths were searched with the potential PET-MAD (PET-MAD-S 1.6, learned from r²SCAN without spin), with D3(BJ) added. From 3 choices of reacting atoms it relaxed 224 poses with the bonds half made, tried to climb from 32 of them to saddles, and drove the bonds from 20 other starts, and found 23 paths, repeats included. A second learned potential made 156 further searches for saddles. 6 of the lowest paths were then tried in DFT. The record gives one that runs downhill from the gas if there is one, and otherwise the lowest, preferring those without side reactions. Each saddle has a negative curvature in DFT, and was followed down on both sides. A lower path, or another reaction altogether, may exist. For the product, DFT also began from a like step's form, with this step's elements put in and relaxed on a learned potential.", "zero_point_terms": "They are harmonic, from the vibrations of 11 atoms at and around the reacting bonds, with all the others held. Each is for r²SCAN+rVV10's own states, and needn't suit a method whose value is between others.", "warnings": "The optimiser's points go through the program's interface for dynamics, which can warn of a trajectory's energy whenever the search jumps to an unrelated structure. A real change of electronic state at a given structure shows against its single point, and is then listed as a doubt."}, "known_errors": ["This sort of step hasn't been checked against measurements. Where 17 of our saddles' energies from the gas were set against experiments, mostly for small molecules on silicon and metals, r²SCAN+rVV10 was off by 0.38 eV on average (70% of their mean size), and too low in 16. On the same structures the error was 0.30 eV (55%) in rev-vdW-DF2, 0.28 eV (51%) in RPBE.", "In 97 random steps of this kind, searched with one potential, a second search with twice the tries found a path more than 0.1 eV lower, or one with no barrier, in 16, where barriers averaged 0.9 eV. Three slower ones hadn't ended, and neither search can find a mechanism that wasn't among its routes.", "On our structures, mostly of non-metals, VASP's single points repeated 133 of r²SCAN+rVV10's barriers to 0.008 eV on average (1% of their mean size), and 159 reaction energies to 0.012 eV (1%). A finer k-mesh moved such values by under 0.01 eV on average (under 1%), and by 0.17 eV at most.", "Energies are electronic ones, extrapolated to no smearing, with no zero-point, thermal or entropy terms and no spin–orbit coupling. They hold for this slab and coverage, and the slab's size wasn't varied for this case."], "reacting_bonds": {"site_and_mechanism": "towards an Ir atom bonded to nine Ir and one Zn", "bonds_to_break": ["Zn65–C74"], "pairs_that_the_search_drew_together": ["C74–Ir62"]}, "outcome": "One saddle was found on the path.", "values": [{"quantity": "barrier", "definition": "The energy of the saddle less that of the surface before the step. The path itself starts 0.30 eV above the latter, and no barrier between those two was calculated.", "eV": {"r²SCAN+rVV10": 0.32, "rev-vdW-DF2": 0.36, "RPBE": 0.8}, "agreement": "The slab's 2 methods with dispersion span 0.04 eV, or 12% of r²SCAN+rVV10's value.", "zero_point_term_to_add_eV": {"r²SCAN+rVV10": -0.02}}, {"quantity": "reverse barrier", "definition": "The energy of the saddle less that of the path's end.", "eV": {"r²SCAN+rVV10": 0.2, "rev-vdW-DF2": 0.27, "RPBE": 0.26}, "agreement": "The slab's 2 methods with dispersion span 0.07 eV, or 35% of r²SCAN+rVV10's value.", "zero_point_term_to_add_eV": {"r²SCAN+rVV10": -0.02}}, {"quantity": "reaction energy", "definition": "The energy of the path's end less that of the surface before the step. It's negative where the step releases energy. The product is the minimum in which this path ends, and may not be the lowest.", "eV": {"r²SCAN+rVV10": 0.12, "rev-vdW-DF2": 0.09, "RPBE": 0.53}, "agreement": "The slab's 2 methods with dispersion agree on the sign, and span 0.03 eV, or 25% of r²SCAN+rVV10's value. RPBE, without dispersion, has the same sign as r²SCAN+rVV10.", "zero_point_term_to_add_eV": {"r²SCAN+rVV10": 0.0}}, {"quantity": "reaction energy to the lowest product found", "definition": "The same equation's energy, to the lowest product found, which DFT relaxed from a form that this or a like step had reached. This case's series take this value. In it Zn65 is bonded to Ir50, Ir49 and Ir54; C74 is bonded to H78, H79, C73 and Ir58.", "eV": {"r²SCAN+rVV10": 0.06, "rev-vdW-DF2": 0.03, "RPBE": 0.47}, "agreement": "The slab's 2 methods with dispersion agree on the sign, and span 0.03 eV. RPBE, without dispersion, has the same sign as r²SCAN+rVV10."}], "rate_constants": {"about": "log₁₀ of rates in s⁻¹ over one saddle at one site, by harmonic transition-state theory. Each takes its method's energies, and r²SCAN+rVV10's quantum vibrations of the atoms that the zero-point terms cover, with those under 50 cm⁻¹ raised to that. The spread is that of the methods with dispersion. It isn't the whole error, since tunnelling, other paths, anharmonic motion and the other atoms' entropy are left out. None is given where a barrier is too low for the theory, or from a molecule that the method binds by under 3kT. They haven't been checked against measurements, and aren't rates of growth or etching.", "tables": [{"of": "From the surface before the step over the saddle.", "rates": [{"celsius": 100, "log10_per_second": {"r²SCAN+rVV10": 7.3, "rev-vdW-DF2": 6.8, "RPBE": 0.9}, "spread_in_decades": 0.5}, {"celsius": 200, "log10_per_second": {"r²SCAN+rVV10": 8.1, "rev-vdW-DF2": 7.7, "RPBE": 3.1}, "spread_in_decades": 0.4}, {"celsius": 300, "log10_per_second": {"r²SCAN+rVV10": 8.7, "rev-vdW-DF2": 8.3, "RPBE": 4.5}, "spread_in_decades": 0.4}, {"celsius": 400, "log10_per_second": {"r²SCAN+rVV10": 9.0, "rev-vdW-DF2": 8.7, "RPBE": 5.5}, "spread_in_decades": 0.3}]}, {"of": "Backwards from the path's end over the saddle.", "rates": [{"celsius": 100, "log10_per_second": {"r²SCAN+rVV10": 9.6, "rev-vdW-DF2": 8.7, "RPBE": 8.8}, "spread_in_decades": 0.9}, {"celsius": 200, "log10_per_second": {"r²SCAN+rVV10": 10.2, "rev-vdW-DF2": 9.4, "RPBE": 9.5}, "spread_in_decades": 0.8}, {"celsius": 300, "log10_per_second": {"r²SCAN+rVV10": 10.5, "rev-vdW-DF2": 9.9, "RPBE": 9.9}, "spread_in_decades": 0.6}, {"celsius": 400, "log10_per_second": {"r²SCAN+rVV10": 10.7, "rev-vdW-DF2": 10.2, "RPBE": 10.3}, "spread_in_decades": 0.5}]}]}, "states": {"about": "All of these are r²SCAN+rVV10's, unless a key names another method. An atom's number is its place in the cell, and a bonded neighbour is any atom within about 1.3 times the sum of the covalent radii, which at a saddle can be a mere contact. Energies count from the surface before the step, with any arriving gas far away. An imaginary wavenumber is from DFT's curvature along a direction that the optimiser's model gave, so its size is a lower limit. A d band's centre is taken from 10 eV below the Fermi level to 5 eV above. The dipole is the whole cell's, and is positive where its positive end is on top.", "in_order": [{"state": "the surface before the step", "is": "a minimum", "energy_eV": 0.0, "lengths_Å": {"Zn65–C74": 1.95, "C74–Ir62": 4.47}, "bonded_neighbours_Å": {"Ir62": "Zn65 2.57, 9 Ir at 2.69 to 2.76", "Zn65": "C74 1.95, Ir62 2.57, Ir63 2.64, Ir58 2.64", "C74": "H79 1.09, H78 1.09, C73 1.53, Zn65 1.95"}, "bader_charges_e": {"Ir62": -0.21, "Zn65": 0.65, "C74": -0.27}, "work_function_eV": 5.06, "d_band_centres_from_the_fermi_level_eV": {"Ir62": -2.45, "Zn65": -6.36}, "dipole_e_Å": 0.33}, {"state": "the path's start", "is": "a minimum", "energy_eV": 0.3, "lengths_Å": {"Zn65–C74": 2.35, "C74–Ir62": 2.17}, "other_bonds_since_the_reactants": "Zn65–H78 formed"}, {"state": "the saddle", "is": "a saddle", "energy_eV": 0.32, "lengths_Å": {"Zn65–C74": 2.6, "C74–Ir62": 2.14}, "imaginary_wavenumber_per_cm": 53, "bonded_neighbours_Å": {"Ir62": "C74 2.14, 9 Ir at 2.70 to 2.83, Zn65 2.91", "Zn65": "Ir58 2.44, Ir63 2.45, Ir62 2.91", "C74": "H79 1.10, H78 1.13, C73 1.52, Ir62 2.14"}, "bader_charges_e": {"Ir62": 0.06, "Zn65": 0.54, "C74": -0.13}, "work_function_eV": 4.49, "dipole_e_Å": 0.65}, {"state": "the path's end", "is": "a minimum", "energy_eV": 0.12, "lengths_Å": {"Zn65–C74": 3.41, "C74–Ir62": 2.12}, "bonded_neighbours_Å": {"Ir62": "C74 2.12, 9 Ir at 2.70 to 2.79", "Zn65": "Ir59 2.49, Ir58 2.53, Ir63 2.56", "C74": "H79 1.09, H78 1.10, C73 1.52, Ir62 2.12"}, "bader_charges_e": {"Ir62": 0.09, "Zn65": 0.44, "C74": -0.1}, "work_function_eV": 4.58, "dipole_e_Å": 0.6, "other_bonds_since_the_reactants": "Ir59–Zn65 formed, and Ir62–Zn65 parted"}]}, "structures": {"about": "Positions in Å of the reacting groups and the atoms that hold them, with the vacuum along +z. The slab is periodic in its plane, so two bonded atoms may be printed a cell apart. The minima and saddles are r²SCAN+rVV10's.", "the path's start": "Ir58 -1.41 -0.83 12.59; Ir59 -2.73 1.57 12.57; Ir62 1.41 -0.81 12.77; Ir63 0.00 1.63 12.58; Zn65 -0.30 0.16 14.53; C73 1.67 -2.28 15.56; C74 1.76 -0.91 14.91; H78 1.21 -0.19 15.60; H79 2.77 -0.49 15.03", "the saddle": "Ir58 -1.40 -0.84 12.59; Ir59 -2.72 1.57 12.58; Ir62 1.39 -0.80 12.77; Ir63 0.01 1.63 12.57; Zn65 -0.60 0.34 14.56; C73 1.51 -2.23 15.56; C74 1.68 -0.88 14.88; H78 1.07 -0.13 15.47; H79 2.69 -0.48 15.06", "the path's end": "Ir58 -1.36 -0.83 12.60; Ir59 -2.76 1.60 12.59; Ir62 1.38 -0.80 12.72; Ir63 0.02 1.59 12.59; Zn65 -1.43 0.79 14.54; C73 1.28 -2.14 15.52; C74 1.57 -0.82 14.83; H78 0.89 -0.04 15.20; H79 2.58 -0.48 15.07"}, "run_times": ["search for the lowest product with the learned potential PET-MAD and D3(BJ), 2 runs (79 atoms): 407 to 545 s each on 16 vCPUs (AMD EPYC, Intel Xeon).", "first guesses at the step's saddles with the learned potential PET-MAD and D3(BJ), 2 runs (79 atoms): 277 to 495 s each on 16 vCPUs (AMD EPYC).", "relaxations with a learned potential, and not DFT, 2 runs (79 atoms): 25 to 43 s each on one shared H100.", "checks of the proposed structures with the learned potential PET-MAD and D3(BJ), 3 runs (79 atoms): 22 to 104 s each on 8 vCPUs (AMD EPYC, Intel Xeon).", "r²SCAN+rVV10 relaxation in our DFT code, with the learned potential PET-MAD choosing the steps, 13 runs (64 to 79 atoms): 95 to 921 s each on 16 vCPUs (AMD EPYC, AMD EPYC 9755, Intel Xeon).", "r²SCAN+rVV10 single point in our DFT code, with a search for lower electronic states, 16 runs (64 to 79 atoms): 545 to 1,816 s each on 16 vCPUs (AMD EPYC, AMD EPYC 9755, Intel Xeon, Intel Xeon 6975P-C).", "r²SCAN+rVV10 relaxation of a molecule in our DFT code, with the learned potential PET-MAD choosing the steps (15 atoms): 29 s on 8 vCPUs (AMD EPYC).", "r²SCAN+rVV10 single point of a molecule in our DFT code, with a search for lower electronic states (15 atoms): 47 s on 8 vCPUs (AMD EPYC).", "search for the step's paths with the learned potential PET-MAD and D3(BJ) (79 atoms): 5,665 s on 16 vCPUs (AMD EPYC).", "searches for saddles and their ends with a learned potential, and not DFT, 3 runs (79 atoms): 28 to 229 s each on one shared H100.", "turning groups about their bonds, with no energies: 3 s on 4 vCPUs (AMD EPYC).", "r²SCAN+rVV10 search for saddles and their ends in our DFT code, with the learned potential PET-MAD choosing the steps (79 atoms): 3,709 s on 16 vCPUs (Intel Xeon).", "rev-vdW-DF2 single point in our DFT code, with a search for lower electronic states, 2 runs (79 atoms): 535 to 1,111 s each on 16 vCPUs (AMD EPYC 9755, Intel Xeon).", "RPBE single point in our DFT code, with a search for lower electronic states, 2 runs (79 atoms): 755 to 1,136 s each on 16 vCPUs (AMD EPYC 9755, Intel Xeon).", "rev-vdW-DF2 single points on 2 structures in our DFT code, with a search for lower electronic states (79 atoms): 924 s on 16 vCPUs (Intel Xeon).", "RPBE single points on 2 structures in our DFT code, with a search for lower electronic states (79 atoms): 1,172 s on 16 vCPUs (Intel Xeon).", "r²SCAN+rVV10 force constants by finite differences in our DFT code, 3 runs (79 atoms): 3,255 to 6,525 s each on 16 vCPUs (Intel Xeon)."]}